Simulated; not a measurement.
{"formula": "Ba7Ag4Au", "space_group": "Cm", "property": "Mössbauer parameters", "of": {"nucleus": "197Au"}, "method": {"name": "r²SCAN", "program": "dft", "known_error": "Those of linear gold(I) were 11 to 38% too small, and those of square-planar gold(III) up to 1.9 mm/s off, most of all where the measured one is near zero."}, "notes": ["Spin–orbit coupling is left out, which can move the gradients at and beside Au. In our tests it moved some heavy elements' by next to nothing, and Bi's in Bi₂Se₃ by over half.", "The line was fitted to shifts from −1.47 to +2.45 mm/s, so one outside that range may be further off."], "structure": {"cell": {"a": 15.792, "b": 4.689, "c": 14.461, "beta": 104.66}, "sites": [["Ba", "2a", 0, 0, 0], ["Ba", "2a", 0.0711, 0, 0.5627], ["Ba", "2a", 0.2911, 0, 0.4203], ["Ba", "2a", 0.3817, 0, 0.7319], ["Ba", "2a", 0.5357, 0, 0.2755], ["Ba", "2a", 0.6906, 0, 0.8296], ["Ba", "2a", 0.7695, 0, 0.1389], ["Ag", "2a", 0.036, 0, 0.7814], ["Ag", "2a", 0.3347, 0, 0.9723], ["Ag", "2a", 0.7363, 0, 0.5915], ["Ag", "2a", 0.9167, 0, 0.3541], ["Au", "2a", 0.1512, 0, 0.2061]], "relaxed_in": "r²SCAN", "starting_structure": "a calculated one from the Alexandria database"}, "values": {"sites": {"Au": {"isomer_shift_mm_per_s": null, "quadrupole_splitting_mm_per_s": -0.58, "Vzz_1e21_V_per_m2": -5.17, "asymmetry": 0.59, "Vzz_axis": "towards a neighbouring Ba"}}}, "ground_state": {"method": "r²SCAN", "program": "dft", "energy_above_hull_meV_per_atom": 59, "magnetic_order": "none"}, "notes_on_the_results": {"notes": ["The parameters are for atoms at rest. Velocities are for the γ ray of 77.3 keV. The splitting has the sign of eQVzz, for the ground level's tabulated quadrupole moment Q of +547 mb (Stone, IAEA, INDC(NDS)-0833, 2021).", "At Au the isomer shift comes out as +8.71 mm/s.", "By Löwdin's projections in the DFT code, Au's d orbitals hold 9.70 electrons, and dxy + dx²−y² − (dxz + dyz)/2 − dz² is 0.00, with z along the axis of Vzz. These counts move charge from anions to cations, so they compare only between sites with like neighbours, and to about 0.03 electron. A positive imbalance makes Vzz more positive, but uneven p orbitals, which aren't counted, often outweigh it.", "The isomer shift is against a source in Pt, from the density at the nucleus by a straight line that is fitted to the measured shifts of 12 sites. It misses those by nearly a fifth of their range, so the shift isn't given as a value."]}, "run_times": {"this_property": ["r²SCAN single point with electric field gradients (12 atoms, 432 k-points): 48 s on 16 vCPUs (AMD EPYC).", "r²SCAN single point with electric field gradients on a coarser k-mesh as a check (12 atoms, 225 k-points): 3.2 min on 4 vCPUs (Intel Xeon).", "r²SCAN single point (12 atoms, 225 k-points): 46 s on 16 vCPUs (AMD EPYC).", "Together these used 38 vCPU-minutes."]}}